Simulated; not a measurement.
{"material": "amorphous Mg₀.₇Nb₀.₃O₁.₂₄N₀.₁₄ on GaN", "family": "amorphous insulators on GaN and silicon carbide", "design": {"channel": "GaN", "host": "Mg", "guest": "Nb", "share": 0.3, "nitrogen": 0.1}, "what": "one cell of amorphous Mg₀.₇Nb₀.₃O₁.₂₄N₀.₁₄", "formula": "Mg35Nb15N7O62", "method": "Quenched from the melt with the learned potential PET-MAD, which also gave the vibrations, and relaxed with its cell in r²SCAN (our DFT code). The gap with vibrations is from one snapshot, so its difference from the gap at rest is noisy. A gap is at Γ. It passes over one filled level for every 20 anions, and up to as many empty ones that are spread over fewer than ten atoms. The optical permittivity is from r²SCAN in VASP.", "check_against_measurements": {"summary": "Barriers for holes were compared with 18 photoemission values from three groups, mostly of simple oxides on GaN. A change of insulator within one group's values was 0.63 eV off, against 1.03 eV for predicting no change, but among the metal oxides alone it was hardly better than predicting no change. Barriers for electrons failed the same check (1.6 eV off, no better than no change), and oxynitrides, the interface's own dipole and the other properties are unchecked.", "properties": {"barrier for holes": {"bar": "missed, with an error in a change of 0.63 eV, where 0.5 was allowed and predicting no change gives 1.03", "least_change_taken_as_resolved": "0.65 eV"}}, "failed": {"barrier for electrons": "an error in a change of 1.63 eV, against a bar of 0.50 and 1.60 for predicting no change"}}, "known_limit": "Against 12 measured cases on GaN and SiC, ten of this method's conduction edges were within about 0.8 eV, as often high as low. MgO's was about 3 eV too low, and that of an oxide of Al and Ti 1.5 eV too high. So a change in the barrier for electrons between insulators was no better than predicting none.", "caveats": ["By our own rule, a cell is partly crystallised if its cations' strongest Bragg peak is over half a perfect crystal's. Glassy ones have 0.15 to 0.4 of it, and some lie between.", "The hybrid's gaps of these glasses can miss those of real films by about 2 eV either way. Silica's is 9.9 eV against a measured 8.9 (Afanas'ev and Stesmans, 2000), and MgO's barriers on GaN are 2.3 eV for holes and 0.1 for electrons, against a measured 1.2 and 2.8 (Supardan and colleagues, 2019)."], "quench_ps": 15.0, "partly_crystallised": false, "density_g_cm3": 3.899, "optical_permittivity_zz": 3.812, "gap_ev": {"r2scan": 3.476, "hse06": 4.424, "dielectric_dependent_pbe0": 5.293, "dielectric_dependent_pbe0_with_vibrations": 4.988}, "cations": {"Mg": {"anions_around": 4.914, "median_bond_angstrom": 2.046}, "Nb": {"anions_around": 5.8, "median_bond_angstrom": 1.987}}, "largest_force_left_ev_angstrom": 0.042, "structure_from_learned_potential": {"lattice_angstrom": [[11.236, 0.0, 0.0], [0.0, 11.236, 0.0], [0.0, 0.0, 11.236]], "sites_fractional": [["O", 0.2895, 0.8811, 0.1452], ["O", 0.2037, 0.2225, 0.3707], ["O", 0.1154, 0.692, 0.0481], ["O", 0.0108, 0.6935, 0.2496], ["Mg", 0.2131, 0.4688, 0.7067], ["O", 0.8246, 0.1732, 0.433], ["Mg", 0.5441, 0.7186, 0.6331], ["O", 0.8856, 0.9588, 0.6182], ["Mg", 0.853, 0.4238, 0.1607], ["N", 0.1064, 0.5956, 0.804], ["O", 0.4415, 0.7085, 0.4438], ["O", 0.745, 0.6456, 0.3648], ["Mg", 0.7706, 0.5894, 0.5233], ["O", 0.3799, 0.4901, 0.958], ["Mg", 0.699, 0.0481, 0.4041], ["O", 0.14, 0.9052, 0.8355], ["Mg", 0.3754, 0.2167, 0.7332], ["Mg", 0.0697, 0.5937, 0.4088], ["Mg", 0.3222, 0.5872, 0.3486], ["Mg", 0.0646, 0.3344, 0.3564], ["Nb", 0.3212, 0.8959, 0.7739], ["Nb", 0.7872, 0.3371, 0.411], ["Nb", 0.1673, 0.1461, 0.5125], ["Mg", 0.967, 0.9997, 0.0036], ["O", 0.9964, 0.2006, 0.2459], ["Mg", 0.0207, 0.4649, 0.9155], ["Nb", 0.9666, 0.0391, 0.2874], ["O", 0.5701, 0.6501, 0.7968], ["Mg", 0.4405, 0.118, 0.4541], ["O", 0.0865, 0.0996, 0.668], ["O", 0.6445, 0.1967, 0.031], ["Mg", 0.4552, 0.5421, 0.1122], ["O", 0.5403, 0.5715, 0.2665], ["O", 0.2856, 0.7358, 0.8784], ["Nb", 0.4933, 0.4403, 0.5659], ["O", 0.3233, 0.1791, 0.5715], ["Mg", 0.4568, 0.0543, 0.9247], ["Mg", 0.7376, 0.5503, 0.8241], ["N", 0.322, 0.0573, 0.8], ["O", 0.5861, 0.1135, 0.7978], ["O", 0.9418, 0.6792, 0.5082], ["O", 0.4622, 0.3683, 0.1566], ["Mg", 0.3101, 0.318, 0.2747], ["Mg", 0.4062, 0.6035, 0.8314], ["N", 0.344, 0.9682, 0.4034], ["O", 0.2033, 0.8703, 0.6184], ["O", 0.4343, 0.2338, 0.9607], ["N", 0.4284, 0.8566, 0.639], ["O", 0.9768, 0.7745, 0.737], ["O", 0.5772, 0.8429, 0.2691], ["O", 0.0089, 0.2968, 0.8258], ["Mg", 0.5575, 0.9801, 0.6778], ["Nb", 0.8534, 0.2588, 0.8665], ["O", 0.1372, 0.4125, 0.0346], ["O", 0.6779, 0.8003, 0.5321], ["O", 0.6603, 0.9118, 0.0132], ["O", 0.9573, 0.8241, 0.9732], ["O", 0.8564, 0.0945, 0.895], ["N", 0.6268, 0.3444, 0.4767], ["Nb", 0.5143, 0.1935, 0.1448], ["Nb", 0.2967, 0.3447, 0.9736], ["Mg", 0.8751, 0.7634, 0.3533], ["Nb", 0.616, 0.7699, 0.9304], ["N", 0.2462, 0.3187, 0.8179], ["Nb", 0.5891, 0.7014, 0.3542], ["O", 0.639, 0.0902, 0.2362], ["Mg", 0.5504, 0.3893, 0.3115], ["O", 0.402, 0.4363, 0.4234], ["O", 0.7536, 0.6771, 0.9531], ["O", 0.0533, 0.0332, 0.441], ["O", 0.5952, 0.5705, 0.5506], ["O", 0.4276, 0.0557, 0.1045], ["O", 0.8913, 0.296, 0.0393], ["O", 0.7953, 0.65, 0.6851], ["Nb", 0.3171, 0.8358, 0.4959], ["O", 0.0826, 0.5033, 0.5876], ["Mg", 0.923, 0.1228, 0.5794], ["Mg", 0.3383, 0.7498, 0.0498], ["Mg", 0.0697, 0.2489, 0.0869], ["Mg", 0.7771, 0.1889, 0.1438], ["O", 0.8247, 0.2294, 0.6888], ["O", 0.8412, 0.434, 0.5395], ["Mg", 0.7186, 0.9315, 0.178], ["Mg", 0.0519, 0.9269, 0.6763], ["O", 0.5158, 0.3217, 0.6962], ["Mg", 0.6517, 0.2191, 0.6308], ["O", 0.5052, 0.6924, 0.0299], ["Mg", 0.7056, 0.0184, 0.8849], ["O", 0.5917, 0.0796, 0.5375], ["O", 0.4623, 0.882, 0.8827], ["O", 0.2534, 0.2367, 0.1211], ["Mg", 0.5798, 0.2767, 0.8777], ["Nb", 0.1064, 0.7456, 0.8845], ["O", 0.9216, 0.543, 0.0553], ["Mg", 0.9561, 0.3578, 0.6482], ["O", 0.2102, 0.7214, 0.4001], ["N", 0.6878, 0.8745, 0.7717], ["Nb", 0.9776, 0.6098, 0.676], ["O", 0.0748, 0.95, 0.2054], ["O", 0.8343, 0.9404, 0.3502], ["Nb", 0.9228, 0.7067, 0.0916], ["O", 0.906, 0.4879, 0.7746], ["Mg", 0.4254, 0.9346, 0.2388], ["O", 0.7179, 0.3401, 0.2428], ["O", 0.7217, 0.3722, 0.8652], ["O", 0.8049, 0.7744, 0.1775], ["Mg", 0.1562, 0.5448, 0.1498], ["O", 0.8617, 0.037, 0.1401], ["Mg", 0.2325, 0.0486, 0.1035], ["Mg", 0.1669, 0.7956, 0.2365], ["O", 0.3105, 0.6241, 0.1754], ["O", 0.0418, 0.2663, 0.5241], ["O", 0.1036, 0.1031, 0.9928], ["Nb", 0.7919, 0.8258, 0.6567], ["O", 0.3761, 0.5237, 0.6702], ["O", 0.1728, 0.4712, 0.3121], ["O", 0.9183, 0.4253, 0.3218], ["O", 0.4578, 0.2135, 0.3091], ["Mg", 0.147, 0.1462, 0.8274]]}, "structure_after_r2scan": {"lattice_angstrom": [[11.393, 0.221, 0.053], [0.221, 11.254, 0.143], [0.053, 0.143, 11.081]], "sites_fractional": [["O", 0.2844, 0.8776, 0.1454], ["O", 0.2047, 0.2242, 0.3728], ["O", 0.1219, 0.6979, 0.0508], ["O", 0.0139, 0.6928, 0.2574], ["Mg", 0.2158, 0.4737, 0.7089], ["O", 0.8245, 0.1742, 0.4321], ["Mg", 0.5681, 0.7285, 0.6431], ["O", 0.8846, 0.968, 0.6245], ["Mg", 0.848, 0.4311, 0.1581], ["N", 0.1046, 0.5951, 0.8097], ["O", 0.4364, 0.7082, 0.4196], ["O", 0.7487, 0.6381, 0.3587], ["Mg", 0.7701, 0.5938, 0.5259], ["O", 0.3777, 0.4893, 0.9511], ["Mg", 0.6994, 0.0533, 0.4052], ["O", 0.1386, 0.9061, 0.8302], ["Mg", 0.3731, 0.215, 0.7335], ["Mg", 0.0731, 0.5989, 0.4173], ["Mg", 0.3173, 0.5871, 0.3521], ["Mg", 0.0642, 0.3347, 0.3556], ["Nb", 0.3187, 0.8972, 0.7694], ["Nb", 0.792, 0.3415, 0.4128], ["Nb", 0.167, 0.1393, 0.512], ["Mg", 0.97, 0.0033, 0.0147], ["O", 0.0038, 0.1968, 0.2479], ["Mg", 0.0202, 0.4605, 0.9211], ["Nb", 0.962, 0.0391, 0.2912], ["O", 0.5716, 0.6455, 0.8017], ["Mg", 0.4379, 0.1088, 0.4531], ["O", 0.0854, 0.1003, 0.6692], ["O", 0.6334, 0.2115, 0.0394], ["Mg", 0.4539, 0.5373, 0.1074], ["O", 0.5518, 0.5606, 0.254], ["O", 0.2848, 0.7375, 0.8736], ["Nb", 0.4972, 0.4476, 0.5635], ["O", 0.3192, 0.1642, 0.5746], ["Mg", 0.4667, 0.0444, 0.9232], ["Mg", 0.7352, 0.5504, 0.8285], ["N", 0.3208, 0.0547, 0.8073], ["O", 0.591, 0.1108, 0.7976], ["O", 0.9391, 0.6835, 0.513], ["O", 0.4551, 0.3661, 0.1539], ["Mg", 0.3095, 0.3224, 0.2793], ["Mg", 0.4072, 0.6064, 0.8237], ["N", 0.3471, 0.965, 0.3958], ["O", 0.2093, 0.8786, 0.6149], ["O", 0.4309, 0.2273, 0.9534], ["N", 0.4339, 0.8535, 0.6324], ["O", 0.9775, 0.777, 0.7341], ["O", 0.5817, 0.8314, 0.2577], ["O", 0.0088, 0.2914, 0.824], ["Mg", 0.555, 0.9795, 0.6794], ["Nb", 0.8525, 0.2618, 0.8647], ["O", 0.1386, 0.409, 0.0414], ["O", 0.6946, 0.8001, 0.5238], ["O", 0.6532, 0.9159, 0.006], ["O", 0.9578, 0.8277, 0.9721], ["O", 0.8538, 0.0982, 0.9021], ["N", 0.6309, 0.354, 0.4806], ["Nb", 0.5027, 0.1889, 0.1456], ["Nb", 0.2983, 0.3447, 0.9724], ["Mg", 0.8665, 0.7661, 0.3582], ["Nb", 0.609, 0.7684, 0.9345], ["N", 0.2436, 0.3191, 0.8185], ["Nb", 0.5904, 0.6874, 0.3435], ["O", 0.6327, 0.0889, 0.2383], ["Mg", 0.5509, 0.3812, 0.3093], ["O", 0.4047, 0.4395, 0.4236], ["O", 0.7438, 0.6727, 0.9591], ["O", 0.0581, 0.0284, 0.4415], ["O", 0.5928, 0.5838, 0.5445], ["O", 0.4308, 0.0456, 0.1029], ["O", 0.8903, 0.3041, 0.0381], ["O", 0.7966, 0.6514, 0.6896], ["Nb", 0.3246, 0.8342, 0.4925], ["O", 0.0807, 0.5023, 0.5924], ["Mg", 0.9236, 0.1292, 0.5809], ["Mg", 0.3236, 0.7407, 0.052], ["Mg", 0.0705, 0.2472, 0.0894], ["Mg", 0.7676, 0.1987, 0.1446], ["O", 0.8226, 0.2326, 0.6893], ["O", 0.8435, 0.4371, 0.5403], ["Mg", 0.7136, 0.9371, 0.1722], ["Mg", 0.0531, 0.9286, 0.6697], ["O", 0.5099, 0.3215, 0.6928], ["Mg", 0.6485, 0.2178, 0.6302], ["O", 0.4953, 0.6954, 0.0323], ["Mg", 0.7181, 0.0091, 0.8717], ["O", 0.5898, 0.0811, 0.5381], ["O", 0.4657, 0.8766, 0.8691], ["O", 0.2656, 0.2314, 0.122], ["Mg", 0.5771, 0.2762, 0.8764], ["Nb", 0.1054, 0.7483, 0.8825], ["O", 0.9307, 0.5509, 0.0617], ["Mg", 0.9627, 0.3601, 0.6478], ["O", 0.2077, 0.7218, 0.4074], ["N", 0.6876, 0.8665, 0.7645], ["Nb", 0.9759, 0.6097, 0.6829], ["O", 0.0571, 0.939, 0.2024], ["O", 0.8353, 0.944, 0.3593], ["Nb", 0.933, 0.7125, 0.1003], ["O", 0.9068, 0.4859, 0.7821], ["Mg", 0.4257, 0.9179, 0.2327], ["O", 0.7195, 0.344, 0.2458], ["O", 0.716, 0.3721, 0.8628], ["O", 0.8123, 0.7858, 0.1785], ["Mg", 0.1546, 0.5434, 0.154], ["O", 0.8553, 0.0472, 0.1454], ["Mg", 0.244, 0.0493, 0.0955], ["Mg", 0.163, 0.8006, 0.2457], ["O", 0.3093, 0.6123, 0.1765], ["O", 0.0379, 0.2633, 0.5215], ["O", 0.1053, 0.103, 0.9972], ["Nb", 0.8, 0.8292, 0.6512], ["O", 0.3738, 0.5291, 0.6668], ["O", 0.1709, 0.4714, 0.3198], ["O", 0.9163, 0.4214, 0.3176], ["O", 0.4574, 0.2166, 0.3147], ["Mg", 0.145, 0.149, 0.8277]]}, "run_times": ["r²SCAN and HSE06 on the channel's crystal in our DFT code (4 atoms): 11 s on 16 vCPUs (Intel Xeon).", "melt, quench and vibrations of the glass with PET-MAD, 6 runs (119 atoms): 837 to 2,247 s each on 4 vCPUs (AMD EPYC, Intel Xeon).", "r²SCAN relaxation of the glass in our DFT code, 6 runs (119 atoms): 185 to 485 s each on 16 vCPUs (AMD EPYC, Intel Xeon).", "levels of the glass in our DFT code, once with HSE06 and twice with dielectric-dependent PBE0, 6 runs (119 atoms): 297 to 604 s each on 16 vCPUs (AMD EPYC, Intel Xeon).", "melt and quench of the insulator on the channel with PET-MAD, 10 runs (303 atoms): 1,138 to 1,706 s each on 16 vCPUs (AMD EPYC, Intel Xeon).", "r²SCAN relaxation of the stack in our DFT code, 10 runs (393 atoms): 317 to 903 s each on 16 vCPUs (AMD EPYC, Intel Xeon)."]}